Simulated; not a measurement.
{"formula": "In3SnS6", "space_group": "P2_1/m", "property": "Bader charges", "method": {"name": "r²SCAN+rVV10, with Bader's analysis of the density", "program": "our DFT code", "known_error": "In our tests on over 100 crystals, our DFT code's and VASP's mean charges of an element differed by 0.01 e in the median, and by about 0.3 e at most, in perchlorates, where our DFT code's match a calculation with all the electrons."}, "notes": ["Sites are numbered by element in the order of the structure's list, and are given only where an element's atoms differ by 0.05 e or more.", "A Bader charge is not an oxidation state: in a salt it's usually smaller, and in an alloy it also counts how the atoms share the space.", "Our own script averages the atoms' charges, and gives any maximum of the density on a bond between two like atoms of a non-metal or metalloid to those atoms.", "Electrons between the atoms, as in an electride, count as an atom's unless the density has a maximum there.", "The values leave out spin–orbit coupling."], "caution": "The crystal's structure or ground state is in some doubt; see the notes after the results.", "values": {"mean_charges_e": {"In": 1.42, "Sn": 1.36, "S": -0.94}, "charges_of_unlike_sites_e": {"S1": -0.89, "S2": -0.97, "S3": -0.9, "S4": -0.96, "S5": -0.94, "S6": -0.95}, "mean_basin_volumes_Å3": {"In": 15.4, "Sn": 18.0, "S": 25.3}}, "structure": {"cell": {"a": 11.17, "b": 3.737, "c": 11.362, "beta": 114.31}, "sites": [["In", "2e", 0.0662, 0.25, 0.1724], ["In", "2e", 0.3163, 0.25, 0.8975], ["In", "2e", 0.7906, 0.25, 0.5238], ["Sn", "2e", 0.4709, 0.25, 0.2732], ["S", "2e", 0.0467, 0.25, 0.3931], ["S", "2e", 0.1043, 0.25, 0.9406], ["S", "2e", 0.4093, 0.25, 0.5551], ["S", "2e", 0.5733, 0.25, 0.9206], ["S", "2e", 0.7141, 0.25, 0.264], ["S", "2e", 0.7535, 0.25, 0.7378]], "relaxed_in": "r²SCAN+rVV10", "starting_structure": "a calculated one from the Alexandria database"}, "ground_state": {"method": "r²SCAN+rVV10", "program": "our DFT code", "energy_above_hull_meV_per_atom": 87, "magnetic_order": "none"}, "notes_on_the_results": {"notes": ["The remaining notes are on the crystal's structure and ground state.", "The crystal's strongest bonds, judged by their lengths, formed layers before its relaxation, and now form a three-dimensional network.", "Started from a learned potential's guess instead, DFT relaxes the crystal into another form, with space group P2_1/m and 22.29 Å³ per atom, which is 15 meV per atom lower, and which the energy above the hull doesn't count."]}, "run_times": {"this_property": ["Our DFT code, r²SCAN+rVV10 single point with Bader charges (20 atoms, 210 k-points): 25 s on 16 vCPUs (AMD EPYC)."]}}